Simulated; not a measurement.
{"material": "amorphous SiO₂/largely crystalline HfO₂ with an oxide layer of 75% Ag and 25% Ti", "family": "dipole layers between amorphous silica and largely crystalline hafnia", "design": {"dopant": "Ag", "codopant": "Ti", "share": 25}, "added_cations_1e14_per_cm2": {"Ag": 5.44, "Ti": 1.81}, "method": "Learned potentials made this structure. NEP89 quenched the two films, and PET-MAD relaxed them, and then, with every mass set to 25 u, melted the middle of the stack at 5000 K, held it at 3200 K for 4.5 ps, cooled it to 1400 K in 9 ps and then to 100 K, and relaxed it. r²SCAN at 500 eV (PAW, Γ point, dipole correction) then relaxed it for up to 12 steps, towards 0.12 eV/Å. Atoms tagged 0 stayed where the potentials put them, and those tagged 2 moved as one body. The undoped stacks' and crystalline oxides' values were calculated beforehand in the DFT code, with the same PAW files. A threshold shift is the vacuum step of a blank, which is the same stack with a layer of HfO₂, less this stack's.", "check_against_measurements": "This method missed its check: for six elements, differences between mean shifts were 0.32 V off, where 0.25 was allowed and predicting no change gives 0.44. That supports a large change's direction, and not its size. The other quantities are unchecked. No measured shift was compared for Ag. Measured with Ti alone, in other stacks: about +0.25 V for 1 nm of its oxide (Maeng et al., Applied Physics Letters 96, 082905, 2010).", "limits": "There is no silicon channel, gate metal or fixed charge, and the layer was put at the interface by hand. The potentials have no explicit long-range electrostatics. PET-MAD's energies favour large dipoles more than r²SCAN's do, so it probably exaggerates differences between layers. The slab's free faces can set its gap. The melt's height is fixed by an assumed volume for each oxide, which the added thickness mostly repeats.", "note": "This is one small glass. Its step scatters from glass to glass by 0.6 to 1.2 V, depending on the layer, so only the mean of many is a prediction. A state's shares are as the DFT code divides it among the atoms, and another division would give other shares.", "zero_of_the_shifts": "The blank only adds HfO₂ to HfO₂, which should shift nothing, yet its vacuum step lies 0.26 ± 0.05 V from that of the stack with no layer, for an unknown cause. So the zero of these shifts is unsure by about that much, and those from the blank were mostly more negative than the measured ones.", "threshold_shift_of_all_cells_V": {"mean": -0.882, "standard_error": 0.079, "cells": 122, "mean_from_the_stack_with_no_layer": -0.603}, "r2SCAN": {"vacuum_step_hafnia_less_silica_eV": -1.237, "slab_gap_eV": 2.798, "highest_filled_state_shares": {"O": 0.4, "Si": 0.01, "Hf": 0.01, "Ag": 0.56, "Ti": 0.01}, "lowest_empty_state_shares": {"O": 0.45, "Si": 0.05, "Hf": 0.04, "Ag": 0.36, "Ti": 0.11}, "threshold_shift_V": 0.261, "largest_force_left_eV_per_angstrom": 0.109, "dopants": {"Ag": {"effective_coordination_number": 3.6, "oxygen_bond_angstrom": 2.365, "share_of_its_oxygens_on_Si": 0.65, "share_of_its_oxygens_on_Hf": 0.4}, "Ti": {"effective_coordination_number": 4.16, "oxygen_bond_angstrom": 1.859, "share_of_its_oxygens_on_Si": 0.56, "share_of_its_oxygens_on_Hf": 0.33}}, "Si_O_Si_bridges": 43, "oxygens_on_one_Si": 10, "O_O_bonds": 0}, "structure_from_the_learned_potentials": {"cell_angstrom": [10.5, 10.5, 29.0], "elements": "O O O O O O Si O Si Si Si O O O O O Si Si Si O O O O O O Si Si Si O O O Si O O O O Si O O O O Si O O O O Si Si O O Si Si O O Si O O O O O Si Si Si Si O O O Si O O O Si O O Hf O O Hf O Hf O O O Hf O Hf O O O O Hf O Hf Hf Hf Hf O O O O O O Hf O O O Hf O Hf O O O O Hf O O Hf Hf O O O Hf O O Hf O Hf O O O Hf Hf O O O Hf Hf O O O O Hf O O Ag Ag O O O O Ti Ag O Ag O Ag O Ag Ti", "tags": "101110011011010001010010011000100001011110010000100011110011111001010101211122122221221112212111211211222111121122221212211221122111221221112221111111111111111", "positions_angstrom": [[8.211, 2.652, 10.165], [5.072, 6.774, 6.722], [6.605, 6.066, 10.609], [8.171, 2.309, 14.6], [0.248, 9.286, 13.209], [7.881, 7.636, 6.385], [1.552, 8.604, 6.728], [4.314, 7.325, 10.039], [3.222, 6.072, 9.894], [4.148, 9.952, 6.56], [7.215, 10.032, 11.305], [5.313, 6.911, 14.807], [2.979, 3.093, 6.63], [4.919, 4.623, 16.088], [3.766, 5.393, 8.452], [9.77, 1.144, 8.817], [4.413, 2.364, 6.861], [5.927, 8.397, 15.089], [8.202, 1.289, 9.221], [3.514, 4.996, 11.065], [1.189, 4.68, 8.211], [5.832, 3.13, 6.553], [0.586, 1.131, 12.518], [2.469, 7.542, 7.592], [9.342, 5.638, 5.664], [9.212, 3.796, 10.91], [3.892, 0.13, 14.717], [9.357, 4.074, 6.111], [6.7, 7.83, 8.577], [0.802, 9.751, 7.591], [1.574, 6.367, 9.917], [0.252, 5.694, 9.072], [4.373, 0.968, 6.013], [9.897, 6.681, 8.072], [2.63, 5.498, 6.129], [6.528, 8.576, 11.133], [3.447, 0.871, 9.014], [4.424, 1.09, 15.936], [0.465, 10.044, 10.377], [4.796, 2.806, 11.765], [0.093, 3.416, 13.792], [7.42, 2.819, 6.833], [1.883, 1.278, 8.831], [4.428, 4.754, 13.528], [0.444, 3.66, 6.023], [4.423, 2.023, 8.449], [1.805, 4.212, 6.754], [0.62, 0.262, 8.83], [6.145, 0.524, 12.026], [3.784, 10.035, 8.153], [9.432, 7.019, 6.532], [6.34, 7.835, 6.999], [4.907, 9.429, 14.361], [9.581, 5.079, 9.981], [6.002, 7.414, 10.046], [9.426, 4.725, 15.877], [8.34, 2.939, 5.425], [7.462, 1.465, 7.766], [7.427, 8.512, 14.49], [3.845, 0.656, 10.584], [3.758, 3.982, 12.295], [0.825, 2.735, 12.534], [5.431, 5.291, 14.726], [3.541, 6.37, 7.177], [8.438, 3.956, 7.509], [7.399, 0.054, 9.788], [2.795, 9.296, 5.855], [4.652, 1.171, 11.909], [5.598, 9.187, 6.435], [8.726, 10.201, 11.919], [0.24, 7.899, 5.988], [10.409, 10.253, 11.941], [7.696, 2.99, 21.557], [6.122, 6.395, 17.935], [2.319, 6.452, 19.507], [9.083, 6.514, 17.972], [7.696, 9.991, 21.558], [3.858, 1.236, 22.054], [8.822, 4.645, 19.767], [1.192, 6.485, 23.15], [7.74, 1.238, 23.514], [10.224, 6.487, 21.756], [10.224, 2.987, 21.758], [7.367, 2.901, 19.409], [2.487, 4.736, 23.526], [1.193, 2.985, 23.15], [1.036, 4.946, 19.074], [3.537, 1.284, 19.844], [8.816, 1.208, 19.892], [7.74, 4.738, 23.513], [6.447, 2.985, 23.144], [3.571, 8.223, 19.956], [9.11, 4.736, 22.042], [2.085, 3.051, 19.384], [4.886, 4.732, 18.123], [7.567, 9.95, 19.515], [0.046, 1.236, 23.57], [0.712, 2.905, 17.711], [8.757, 9.972, 17.892], [5.3, 1.235, 23.575], [0.868, 10.036, 17.968], [3.772, 9.927, 18.063], [1.193, 9.985, 23.15], [0.046, 4.737, 23.572], [2.446, 6.489, 21.568], [6.329, 4.682, 19.679], [9.834, 4.501, 17.853], [5.952, 2.96, 17.909], [4.604, 1.365, 18.008], [10.222, 9.985, 21.759], [0.054, 8.307, 16.051], [1.025, 1.302, 19.637], [4.971, 9.986, 21.762], [6.447, 6.484, 23.143], [2.487, 1.239, 23.527], [5.3, 8.234, 23.575], [4.861, 8.084, 18.192], [9.11, 1.236, 22.042], [1.087, 8.013, 19.307], [2.445, 2.99, 21.567], [7.697, 6.49, 21.557], [7.54, 6.424, 19.402], [5.867, 8.819, 16.654], [2.488, 8.238, 23.524], [3.859, 8.235, 22.053], [8.872, 8.242, 19.901], [10.059, 8.38, 18.031], [5.3, 4.735, 23.575], [7.739, 8.237, 23.512], [10.32, 0.66, 15.866], [2.269, 9.995, 19.432], [10.12, 1.17, 18.087], [0.046, 8.234, 23.572], [4.971, 2.986, 21.762], [6.343, 8.324, 19.532], [6.447, 9.984, 23.144], [9.11, 8.236, 22.042], [3.548, 6.504, 17.928], [3.411, 3.026, 17.908], [6.257, 0.932, 19.215], [4.971, 6.485, 21.761], [3.858, 4.735, 22.054], [2.445, 9.992, 21.568], [3.549, 4.708, 19.905], [1.28, 2.651, 15.536], [7.484, 6.534, 12.664], [3.85, 0.936, 13.286], [8.543, 4.219, 12.301], [2.404, 10.115, 15.085], [2.377, 3.214, 12.64], [0.604, 9.743, 15.043], [8.717, 6.862, 15.308], [6.984, 4.909, 14.399], [6.207, 2.404, 15.479], [0.196, 3.17, 11.112], [6.157, 3.998, 10.146], [8.679, 2.818, 17.884], [8.149, 0.102, 14.758], [8.722, 3.898, 14.265]]}, "structure_after_r2SCAN": {"cell_angstrom": [10.5, 10.5, 29.0], "elements": "O O O O O O Si O Si Si Si O O O O O Si Si Si O O O O O O Si Si Si O O O Si O O O O Si O O O O Si O O O O Si Si O O Si Si O O Si O O O O O Si Si Si Si O O O Si O O O Si O O Hf O O Hf O Hf O O O Hf O Hf O O O O Hf O Hf Hf Hf Hf O O O O O O Hf O O O Hf O Hf O O O O Hf O O Hf Hf O O O Hf O O Hf O Hf O O O Hf Hf O O O Hf Hf O O O O Hf O O Ag Ag O O O O Ti Ag O Ag O Ag O Ag Ti", "tags": "101110011011010001010010011000100001011110010000100011110011111001010101211122122221221112212111211211222111121122221212211221122111221221112221111111111111111", "positions_angstrom": [[8.13, 2.658, 10.111], [5.072, 6.774, 6.722], [6.58, 5.895, 10.448], [8.069, 1.782, 14.143], [0.247, 8.894, 12.959], [7.881, 7.636, 6.385], [1.552, 8.604, 6.728], [4.311, 7.239, 10.094], [3.209, 6.009, 9.902], [4.148, 9.952, 6.56], [7.23, 9.898, 11.232], [5.205, 6.375, 14.976], [2.979, 3.093, 6.63], [4.795, 3.844, 15.794], [3.766, 5.393, 8.452], [9.77, 1.144, 8.817], [4.413, 2.364, 6.861], [5.843, 7.876, 14.971], [8.202, 1.289, 9.221], [3.456, 4.78, 10.927], [1.189, 4.68, 8.211], [5.832, 3.13, 6.553], [0.611, 0.842, 12.404], [2.469, 7.542, 7.592], [9.342, 5.638, 5.664], [9.204, 3.714, 10.838], [3.812, -0.457, 14.474], [9.357, 4.074, 6.111], [6.7, 7.83, 8.577], [0.802, 9.751, 7.591], [1.572, 6.354, 9.924], [0.252, 5.694, 9.072], [4.373, 0.968, 6.013], [9.897, 6.681, 8.072], [2.63, 5.498, 6.129], [6.562, 8.439, 11.081], [3.447, 0.871, 9.014], [4.405, 0.419, 15.702], [0.451, 9.892, 10.257], [4.784, 2.598, 11.759], [0.036, 3.057, 13.671], [7.42, 2.819, 6.833], [1.883, 1.278, 8.831], [4.271, 4.592, 13.371], [0.444, 3.66, 6.023], [4.423, 2.023, 8.449], [1.805, 4.212, 6.754], [0.62, 0.262, 8.83], [6.154, 0.356, 11.984], [3.784, 10.035, 8.153], [9.432, 7.019, 6.532], [6.34, 7.835, 6.999], [4.8, 8.812, 14.136], [9.618, 5.024, 9.977], [6.001, 7.302, 10.012], [9.257, 4.039, 15.699], [8.34, 2.939, 5.425], [7.462, 1.465, 7.766], [7.306, 7.938, 14.294], [3.844, 0.527, 10.535], [3.68, 3.755, 12.157], [0.774, 2.453, 12.393], [5.33, 4.785, 14.611], [3.541, 6.37, 7.177], [8.438, 3.956, 7.509], [7.422, 0.019, 9.754], [2.795, 9.296, 5.855], [4.652, 0.965, 11.872], [5.598, 9.187, 6.435], [8.738, 10.004, 11.848], [0.24, 7.899, 5.988], [10.408, 9.998, 11.822], [7.515, 2.133, 21.211], [5.979, 5.6, 17.603], [2.179, 5.62, 19.16], [8.946, 5.71, 17.693], [7.514, 9.134, 21.211], [3.676, 0.379, 21.708], [8.664, 3.807, 19.46], [1.011, 5.628, 22.803], [7.558, 0.381, 23.168], [10.043, 5.63, 21.409], [10.042, 2.13, 21.411], [7.209, 2.058, 19.078], [2.306, 3.879, 23.179], [1.011, 2.128, 22.804], [0.894, 4.12, 18.771], [3.37, 0.436, 19.528], [8.658, 0.35, 19.555], [7.558, 3.88, 23.166], [6.265, 2.127, 22.798], [3.434, 7.374, 19.599], [8.928, 3.879, 21.696], [1.936, 2.21, 19.055], [4.736, 3.903, 17.81], [7.4, 9.103, 19.156], [-0.135, 0.378, 23.224], [0.552, 2.086, 17.418], [8.619, 9.145, 17.548], [5.119, 0.378, 23.229], [0.723, 9.218, 17.599], [3.584, 9.1, 17.723], [1.011, 9.127, 22.804], [-0.136, 3.88, 23.225], [2.265, 5.632, 21.222], [6.186, 3.864, 19.334], [9.688, 3.675, 17.607], [5.802, 2.13, 17.594], [4.475, 0.525, 17.74], [10.041, 9.128, 21.412], [-0.071, 7.57, 15.692], [0.874, 0.45, 19.306], [4.789, 9.128, 21.416], [6.265, 5.627, 22.797], [2.306, 0.382, 23.18], [5.118, 7.377, 23.229], [4.716, 7.27, 17.85], [8.928, 0.379, 21.696], [0.948, 7.185, 18.939], [2.263, 2.133, 21.22], [7.516, 5.632, 21.211], [7.378, 5.616, 19.069], [5.838, 8.338, 16.537], [2.306, 7.381, 23.178], [3.678, 7.378, 21.706], [8.714, 7.434, 19.56], [9.916, 7.566, 17.679], [5.118, 3.878, 23.229], [7.557, 7.38, 23.165], [10.16, -0.035, 15.576], [2.097, 9.151, 19.081], [9.961, 0.354, 17.778], [-0.136, 7.377, 23.226], [4.789, 2.128, 21.416], [6.168, 7.484, 19.229], [6.265, 9.127, 22.798], [8.929, 7.378, 21.695], [3.406, 5.67, 17.588], [3.265, 2.183, 17.595], [6.108, 0.12, 18.949], [4.79, 5.627, 21.414], [3.676, 3.878, 21.707], [2.263, 9.134, 21.222], [3.394, 3.87, 19.572], [1.232, 1.93, 15.247], [7.473, 6.27, 12.535], [3.801, 0.513, 13.157], [8.569, 4.144, 12.23], [2.32, 9.547, 14.838], [2.323, 2.933, 12.439], [0.53, 9.084, 14.822], [8.565, 6.212, 15.138], [6.859, 4.427, 14.223], [6.203, 1.67, 15.174], [0.108, 2.929, 10.998], [5.942, 3.894, 9.854], [8.525, 1.987, 17.562], [8.033, -0.452, 14.534], [8.598, 3.416, 14.057]]}, "run_times": ["melt and quench of 2 cells with the learned potential PET-MAD, 64 runs (159 atoms): 2,038 to 5,096 s each on 4 vCPUs (AMD EPYC, Intel Xeon).", "r²SCAN relaxation, 122 runs (159 atoms): 91 to 1,051 s each on 16 vCPUs (AMD EPYC, Intel Xeon).", "HSE06 single point, 4 runs (159 atoms): 439 to 852 s each on 16 vCPUs (AMD EPYC, Intel Xeon)."]}